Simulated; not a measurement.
{"formula": "PdGeSeS2", "space_group": "C2/m", "property": "point defect", "of": {"defect": "Se vacancy"}, "method": {"name": "r²SCAN+rVV10 supercell at one k-point, searched from several starting structures in PBEsol, corrected for its size, and set against HSE06's band edges", "program": "VASP 6.6.1, with our DFT code for the band edges and the permittivity, and pydefect 0.10.1 for the correction", "known_error": "Seven anion vacancies' levels were 0.6 eV from measured ones on average; formation energies were 0.5 eV off for Schottky and Frenkel pairs, nearly all in halides, and a like calculation of neutral oxygen vacancies was 0.8 eV off."}, "notes": ["Charges from +2 to −2 were calculated, in a supercell of 50 atoms whose images lie 10.1 Å apart. There, at one mean-value k-point, away from Γ, VASP relaxed twelve defect structures with PBEsol, and then, with r²SCAN+rVV10, the best at each charge that the defect held. A relaxation stops, often at its first step in the second functional, once it is predicted to gain under 4 meV more in the first or 8 meV in the second, and that gain is counted. One that runs out of steps may have up to 50 meV left. The size correction (after Kumagai and Oba) uses a static permittivity of 6.4 to 11.7 by axis.", "The remaining notes are on the crystal's structure and ground state.", "The gap in r²SCAN+rVV10 is typically 20 to 30% too narrow, by our tests."], "caution": "Some of these results are doubtful; see the notes after them.", "structure": {"cell": {"a": 14.324, "b": 3.502, "c": 9.364, "beta": 107.33}, "sites": [["Pd", "4i", 0.1174, 0, 0.4823], ["Ge", "4i", 0.4152, 0, 0.1904], ["Se", "4i", 0.4118, 0, 0.7071], ["S", "4i", 0.1294, 0, 0.9646], ["S", "4i", 0.3251, 0, 0.3476]], "relaxed_in": "r²SCAN+rVV10", "starting_structure": "a calculated one from the Open Quantum Materials Database"}, "values": {"host_band_gap_eV": 2.04, "stable_charges": [0, -1, -2], "further_charges_may_be_stable": true, "transition_levels": [{"charges": "0/-1", "above_valence_band_eV": 1.58, "below_conduction_band_eV": 0.46}, {"charges": "-1/-2", "above_valence_band_eV": 1.8, "below_conduction_band_eV": 0.25}], "formation_energy_with_fermi_level_at_valence_band_top_eV": {"0": 1.58, "-1": 3.17, "-2": 4.96}, "formation_energy_with_fermi_level_in_mid_gap_eV": 1.58, "growth_for_these_energies": {"favours_the_defect": "most", "chemical_potentials_from_elements_at_0_K_eV": {"Se": -0.17}, "in_equilibrium_with": ["solid PdGeS₃ from the Materials Project", "solid PdGeSe₃ from Alexandria", "solid PdGeS (structure by analogy)"]}, "opposite_growth": {"chemical_potentials_from_elements_at_0_K_eV": {"Se": -0.16}, "in_equilibrium_with": ["solid PdGeS₃ from the Materials Project", "solid PdGeSe₃ from Alexandria", "solid GeS₂ from the Materials Project", "solid PdSe₂ (structure by analogy)"], "adds_to_formation_energy_eV": 0.01}, "unpaired_electrons": {"0": 0, "-1": 1, "-2": 0}, "capture_of_a_carrier": {"charge_before": -1, "captures": "hole", "zero_phonon_line_eV": 1.58, "relaxation_energy_eV": 0.26, "mean_phonon_energy_meV": 30, "huang_rhys_factor": 8.9, "classical_barrier_to_nonradiative_capture_eV": 1.64, "emission_peak_if_radiative_eV": 1.32, "emission_width_at_300_K_eV": 0.29}}, "ground_state": {"method": "r²SCAN+rVV10", "program": "our DFT code", "energy_above_hull_meV_per_atom": 2, "magnetic_order": "none"}, "notes_on_the_results": {"notes": ["Aligned by the mean electrostatic potential, HSE06's valence-band top lies 0.46 eV below r²SCAN+rVV10's, and its conduction-band bottom 0.34 eV above r²SCAN+rVV10's, whose gap is 1.24 eV with the supercell's settings. Unless it is said below, a deep level stays put while those edges move, so its depth changes by that edge's shift.", "At a charge of 0, its nearest Ge (at first 2.38 Å away) moves about 0.5 Å inwards, and its 2 nearest Pd (at first 2.44 Å away) move about 0.2 Å inwards. At a charge of −1, with one unpaired electron and 54% of the atoms' spin on two Pd, its nearest Ge (at first 2.38 Å away) moves about 0.55 Å inwards, and its 2 nearest Pd (at first 2.44 Å away) move about 0.3 Å inwards. At a charge of −2, one Pd atom nearby moves 1.2 Å towards the site, and then has 1 Ge at 2.34 Å, 1 S at 2.35 Å, 1 Se at 2.54 Å and 1 Pd at 2.69 Å.", "These energies put the crystal 2 meV per atom above its competing phases of other formulas, which is within the functional's error, so it is taken as level with them, which narrows the chemical potentials' range or fixes them.", "At a charge of −1 the defect can capture a hole from the valence-band top, which frees 1.58 eV. The atoms then move, by 2.7 amu^½ Å in mass-weighted distance, and give 0.26 eV to phonons, so the emission peaks at 1.32 eV. Of that relaxation, 0.02 eV is the correction for the cell's size, mostly for the ions' polarisation beyond it. The motion and its forces are only those within the cell. By the forces that set off that motion, the phonons' mean energy is 30 meV, and so the Huang–Rhys factor is 8.9. That makes the band 0.21 eV wide at half its height in the cold, and 0.29 eV at 300 K. The two states' parabolas cross 1.6 eV up, which is the classical barrier to capture without light. Any error in HSE06's gap passes into these energies. Stiff modes rule the phonons' mean energy, so the Huang–Rhys factor is a lower bound. In our tests in GaN, this method's emission peaks were 0.15 to 0.9 eV too low.", "That near the conduction-band bottom, and at so high a charge, (−1/−2) may not lie in the gap at all, given the error of the correction for the cell's size.", "With the Fermi level at the valence-band top, S on Se's site and a distant vacancy of S together cost 0.6 eV less, so there this vacancy may turn into such a pair.", "The level (−1/−2) lies inside r²SCAN's own conduction band, and would leave the gap if it moved with that edge to HSE06's. The charge −1 is stable by only 0.11 eV, which is within this method's error, so it may not be stable at all. Only the nearest neighbours are listed, so longer bonds may be left out."]}, "run_times": {"this_property": ["Our DFT code, r²SCAN single point, 2 runs (10 atoms): 11 s (60 k-points) and 23 s (225 k-points) on 4 vCPUs (AMD EPYC).", "Our DFT code, r²SCAN single point with band energies (10 atoms, 60 k-points, bands at 104 k-points): 9 s on 16 vCPUs (AMD EPYC).", "Our DFT code, r²SCAN single point with band energies, 2 runs (10 atoms, 60 k-points): 13 s (bands at 26 k-points) and 16 s (bands at 32 k-points) on 4 vCPUs (AMD EPYC).", "Our DFT code, HSE06 single point with band energies (10 atoms, 60 k-points, bands at 5 k-points): 2.2 min on 16 vCPUs (Intel Xeon).", "Our DFT code, r²SCAN single point with band energies (10 atoms, 96 k-points, bands at 4 k-points): 10 s on 4 vCPUs (Intel Xeon).", "Our DFT code, r²SCAN DFPT Γ-point phonons, permittivity and Born charges with their ground state (10 atoms, 60 k-points, further k-points of its own for the field's response): 56 s on 16 vCPUs (Intel Xeon).", "pydefect, finite-size charge corrections, 12 runs: 2 to 3 s each on 4 vCPUs, summing to 26 s.", "Its runs, timed or not, include those on the perfect crystal, and any on an element, but not those behind its hull of competing phases."]}}